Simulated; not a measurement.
{"formula": "LiHgPO4", "space_group": "P-42_1m", "property": "electronic permittivity and Born charges", "method": {"name": "HSE06 perturbation theory, with the ions held, on the structure from r²SCAN", "program": "dft", "known_error": "In our tests of HSE06 on 19 crystals without moments, the electronic permittivity was typically 2% from the measured one, and at worst 35% too low."}, "notes": ["The indices and the reflectance, at normal incidence, hold well below the gap and above the vibrations, and the polarisability is by Clausius and Mossotti's relation. A single permittivity is a mean over directions, and the single index and the reflectance follow from the mean electronic permittivity. The principal indices are listed lowest first, and the birefringence is their spread.", "Tensors have x along a and y in the plane of a and b, and a Born tensor is that of the atom at its site's listed position, with a row for each direction of the field. An element's sites are numbered in the structure's order.", "The structure's stability wasn't tested in HSE06.", "The values leave out spin–orbit coupling.", "The remaining notes are on the crystal's structure and ground state.", "The gap in r²SCAN is typically 20 to 30% too narrow, by our tests."], "caution": "Some of these results are doubtful; see the notes after them.", "values": {"electronic_permittivity": 3.12, "refractive_index": 1.77, "principal_refractive_indices": [1.675, 1.809, 1.809], "birefringence": 0.134, "reflectance_below_the_gap": 0.077, "electronic_polarisability_Å3_per_formula_unit": 8.47, "electronic_permittivity_tensor": [[3.27, 0, 0], [0, 3.27, 0], [0, 0, 2.81]], "born_charges_e": [{"site": "Li", "mean": 1.1, "tensor": [[1.01, -0.05, 0], [0.05, 1.01, 0], [0, 0, 1.29]]}, {"site": "Hg", "mean": 2.4, "tensor": [[2.62, -0.42, 0], [-0.42, 2.62, 0], [0, 0, 1.97]]}, {"site": "P", "mean": 3.57, "tensor": [[3.86, 0.17, 0], [0.17, 3.86, 0], [0, 0, 2.98]]}, {"site": "O1", "mean": -1.79, "tensor": [[-1.95, -0.9, 0.53], [-0.9, -1.95, 0.53], [0.25, 0.25, -1.47]]}, {"site": "O2", "mean": -1.74, "tensor": [[-1.79, -0.46, -0.23], [-0.46, -1.79, -0.23], [-0.2, -0.2, -1.65]]}]}, "structure": {"cell": {"a": 4.606, "c": 8.086}, "sites": [["Li", "2a", 0, 0, 0], ["Hg", "2c", 0, 0.5, 0.3363], ["P", "2c", 0, 0.5, 0.7621], ["O", "4e", 0.1836, 0.6836, 0.6396], ["O", "4e", 0.3072, 0.8072, 0.1287]], "relaxed_in": "r²SCAN", "starting_structure": "a measured one from the Crystallography Open Database"}, "ground_state": {"method": "r²SCAN", "program": "dft", "energy_above_hull_meV_per_atom": 0, "magnetic_order": "none"}, "notes_on_the_results": {"notes": ["Those differ slightly, which adds to the error of any difference between the runs, and can by itself fail a check.", "The field's k-mesh was a little too coarse. So HSE06's response is corrected by two thirds of the change that r²SCAN shows from that mesh to a converged one, since HSE06's electronic permittivity changed by about that share in our tests. Uncorrected, the mean electronic permittivity is 3.07."]}, "run_times": {"this_property": ["HSE06 single point (14 atoms, 16 k-points): 9 s on 16 vCPUs (AMD EPYC).", "HSE06 DFPT permittivity and Born charges with their ground state (14 atoms, 16 k-points): 2.8 min on 16 vCPUs (AMD EPYC).", "r²SCAN DFPT permittivity and Born charges with their ground state (14 atoms, 16 k-points): 39 s on 4 vCPUs (AMD EPYC).", "r²SCAN DFPT permittivity and Born charges with their ground state (14 atoms, 75 k-points, further k-points of its own for the field's response): 14 s on 16 vCPUs (AMD EPYC).", "Together these used 53 vCPU-minutes."]}}